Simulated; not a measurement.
{"formula": "Sc5Co2Ag", "space_group": "I4/mcm", "property": "relaxed structure and formation energy", "method": {"name": "r²SCAN", "program": "dft", "known_error": "On magnetic metals in our tests, it missed measured formation enthalpies by 0.08 eV per atom and volumes by 2% on average. Its competing phases and elements may have used any of our builds. Put on one zero, their energies agreed within 0.13 meV per atom in nine of ten, but about one magnetic run in fifty ended in another state."}, "notes": ["A learned potential took the relaxation's first steps, and DFT finished it. No distortion of lower symmetry was looked for, except any that an order of spins or orbitals brings, so the crystal may be unstable against one.", "The hull is built from a list of measured and predicted phases of these elements, in the same method. Most of those were relaxed by a learned potential and then loosely by DFT, which in a few left the potential's cell as it was.", "In our tests the cohesive energies of 22 transition metals missed by 0.4 eV per atom on average, and a compound carries its elements' errors in proportion.", "The states at the Fermi level are averaged over about 0.1 eV.", "A label such as Sc1 counts that element's sites, in the structure's order.", "The formation energy is relative to hcp Sc (ferromagnetic in r²SCAN, unlike the real metal; the moments lower that metal by about 40 meV per Sc atom), ferromagnetic fcc Co (lower in r²SCAN than its usual form) and fcc Ag.", "Our list of phases has no other structure of this formula, so none was compared.", "r²SCAN puts the magnetic metals Cr, Fe and Co too low in energy beside many of their compounds, so one that has been made can seem unstable, most of all where that element is among its competing phases. In our tests, the formation energies of CoSb, Co₂P, Zr₂Co, HfCo₂, FeGe, FeSi and Cr₃Si lay about 0.1 to 0.2 eV per atom above measured ones, but those of Pt's alloys with Cr or Fe (CrPt₃, FePt, FePt₃ and Fe₃Pt) lay about as far below.", "r²SCAN can give a metal moments that are too large, or that the real one lacks, and can choose the wrong order."], "caution": "Some of these results are doubtful; see the notes after them.", "values": {"formation_energy_eV_per_atom": -0.179, "energy_above_hull_meV_per_atom": 59, "cohesive_energy_eV_per_atom": 4.24, "band_gap_eV": 0.0, "states_at_fermi_level_per_eV_per_atom": 0.84, "unenhanced_sommerfeld_coefficient_mJ_per_K2_per_mol_of_atoms": 1.97, "density_g_per_cm3": 4.89, "volume_Å3_per_atom": 19.1, "magnetic_order": "ferrimagnetic", "kind_of_order_is_decided_in_this_method": false, "net_moment_μB_per_formula_unit": 0.27, "dimensions_of_bonding": 3, "is_polar": false, "nearest_neighbours_Å": {"Sc–Co": 2.64, "Sc–Ag": 2.98}, "neighbours": {"Sc1": "4 Co at 2.77 Å, 2 Ag at 2.98 Å and 8 Sc at 3.15 Å", "Sc2": "3 Co (1 at 2.64 and 2 at 2.66 Å), 2 Ag at 3.03 Å and 7 Sc at 3.15 to 3.52 Å", "Co": "8 Sc (2 at 2.64, 4 at 2.66 and 2 at 2.77 Å) and 1 Co at 2.80 Å", "Ag": "10 Sc (2 at 2.98 and 8 at 3.03 Å)"}, "lowest_mixture_of_other_formulas": [{"formula": "Sc3Co2Ag", "space_group": "P4/mmm", "share_of_atoms": 0.75, "formation_energy_eV_per_atom": -0.317, "structure_is_by_analogy": true}, {"formula": "Sc", "share_of_atoms": 0.25}], "energy_above_that_mixture_meV_per_atom": 59}, "structure": {"cell": {"a": 7.16, "c": 11.924}, "sites": [["Sc", "4c", 0, 0, 0], ["Sc", "16l", 0.1562, 0.6562, 0.1359], ["Co", "8h", 0.3617, 0.8617, 0], ["Ag", "4a", 0, 0, 0.25]], "relaxed_in": "r²SCAN", "before_relaxation": {"source": "a calculated one from the Alexandria database", "space_group": "I4/mcm", "cell": {"a": 7.088, "c": 12.278}, "sites": [["Sc", "4c", 0, 0, 0], ["Sc", "16l", 0.1584, 0.6584, 0.1349], ["Co", "8h", 0.3623, 0.8623, 0], ["Ag", "4a", 0, 0, 0.25]]}}, "notes_on_the_results": {"notes": ["The magnetic order is undecided, since the lowest states are too close to rank with confidence."]}, "run_times": {"relaxation_and_ground_state": ["The learned potential PET-OMat, first guess at the structure, which DFT may not use (16 atoms): 10 s on 4 vCPUs (AMD EPYC).", "r²SCAN single point, 4 runs (16 atoms): from 16 s (5×5×5 k-mesh, light settings) to 44 s (128 k-points, spin-polarised, light settings) on 4 vCPUs (AMD EPYC), summing to 2.0 min.", "r²SCAN single point, 8 runs (spin-polarised): from 18 s (16 atoms, 5×5×5 k-mesh, light settings) to 2.1 min (32 atoms, 64 k-points, light settings) on 16 vCPUs (AMD EPYC), summing to 6.2 min.", "r²SCAN relaxation (16 atoms, 147 k-points, spin-polarised, 5 steps): 30 s on 16 vCPUs (AMD EPYC).", "r²SCAN single point, 4 runs (spin-polarised, light settings): from 62 s to 2.1 min (both of those: 32 atoms, 64 k-points) on 16 vCPUs (AMD EPYC), summing to 6.7 min.", "r²SCAN single point with band energies (16 atoms, 300 k-points, bands at 94 k-points, spin-polarised): 46 s on 16 vCPUs (AMD EPYC).", "Together these used 3.9 vCPU-hours."]}}